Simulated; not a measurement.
{"formula": "Zr2Ni2InBi", "space_group": "I-42d", "property": "refractive index and optical absorption", "method": {"name": "r²SCAN with spin–orbit coupling, by independent particles, with the shift that would give HSE06's gap without the coupling, and without excitons, local fields or phonons", "program": "dft", "known_error": "In our tests it missed 15 measured gaps of compounds of Tl, Pb or Bi by 0.4 eV on average, mostly too low, and eight refractive indices were 4% too high."}, "notes": ["Each transition is smeared by 0.1 eV, which limits how well an onset is placed.", "The onsets share the error of HSE06's gap. In our tests on eight compounds of Cr, Fe, Co or Ni without moments, HSE06's gap was always wider than the measured one, by 0.5 to 2.3 eV, about as much as it lay above plain r²SCAN's.", "The remaining notes are on the crystal's structure and ground state.", "Without spin–orbit coupling, the gap in r²SCAN of a compound of Pb, Bi or Po can be far wider than the real one, as it is in PbTe and Bi₂Te₃."], "structure": {"cell": {"a": 6.171, "c": 12.371}, "sites": [["Zr", "8c", 0, 0, 0.2443], ["Ni", "8d", 0.2502, 0.25, 0.125], ["In", "4a", 0, 0, 0], ["Bi", "4b", 0, 0, 0.5]], "relaxed_in": "r²SCAN", "starting_structure": "a calculated one from the Open Quantum Materials Database"}, "values": {"refractive_index_at_long_wavelengths": 4.73, "electronic_permittivity": 22.4, "refractive_index_at_589_nm": 4.6, "refractive_index_at_589_nm_by_polarisation": {"across c": 4.59, "along c": 4.64}, "birefringence_at_long_wavelengths": 0.004, "birefringence_at_589_nm": 0.05, "abbe_number": null, "onset_of_direct_absorption_at_1_per_μm_eV": 0.7, "onset_above_band_gap_eV": 0.21, "onset_of_direct_absorption_at_10_per_μm_eV": 1.21, "direct_absorption_at_589_nm_per_μm": 46, "efficiency_of_an_ideal_solar_cell_0.5_μm_thick_by_direct_absorption_percent": 12.7}, "ground_state": {"method": "r²SCAN", "program": "dft", "energy_above_hull_meV_per_atom": 0, "magnetic_order": "none"}, "notes_on_the_results": {"notes": ["Every transition is moved down by 0.04 eV, which without the coupling would make the least direct gap 0.50 eV, as in HSE06. The coupling leaves r²SCAN's least direct gap as it is. It narrows r²SCAN's band gap by 0.01 eV, and the same change turns the 0.50 eV in HSE06 into 0.49 eV.", "The polarisations' onsets lie close together: their spread, from where one reaches 1 per μm to where all do, is 0.01 eV.", "Up to 7 eV, the mean ε₂, smoothed, has a peak of 26 at 3.0 eV.", "Light of 589 nm lies above the direct gap, so the index there is the real part of a complex one, which we haven't tested and which can change fast with the wavelength. The mean index doesn't rise from 656 nm to 486, where it is 4.81 and 4.51, so it has no Abbe number.", "Sunlight (AM1.5G) offers 66.8 mA/cm² above the band gap of 0.49 eV, of which a film 500 nm thick on a mirror, with no reflection at its front, absorbs 59.9. With only the radiative loss of a perfect absorber with that gap, a film's efficiency would be 12.7%.", "Without the coupling, by the same functional and shift, absorption would reach 1 per μm at 0.73 eV, which is 0.23 eV above its band gap of 0.50 eV; at 589 nm the absorption would be 47 per μm and the index 4.60; a film's efficiency would be 12.7%."]}, "run_times": {"this_property": ["r²SCAN single point (12 atoms, 36 k-points): 10 s on 4 vCPUs (AMD EPYC).", "HSE06 single point with band energies (12 atoms, 75 k-points, bands at 5 k-points): 2.4 min on 16 vCPUs (Intel Xeon).", "r²SCAN+SOC single point with band energies (12 atoms, 75 k-points, with a search for the band edges over many further k-points): 31 s on 16 vCPUs (AMD EPYC).", "r²SCAN+SOC ground state and band symmetries (12 atoms, 4×4×4 k-mesh): 53 s on 16 vCPUs (AMD EPYC).", "r²SCAN+SOC single point with independent-particle optics (12 atoms, 6×6×6 k-mesh, 18×18×18 k-mesh for the optics, 172 empty bands): 55 min on 32 vCPUs (AMD EPYC).", "r²SCAN single point with independent-particle optics (12 atoms, 6×6×6 k-mesh, 18×18×18 k-mesh for the optics, 86 empty bands): 7.7 min on 16 vCPUs (AMD EPYC).", "r²SCAN single point with independent-particle optics (12 atoms, 147 k-points, 86 empty bands): 11 min on 4 vCPUs (AMD EPYC).", "Together these used 33 vCPU-hours."]}}